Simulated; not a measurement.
{"conductor": "Al3Ti (D022)", "space_group": "I4/mmm (139)", "shape": "a free-standing (101) film with both faces ending in Al that, as cut, lies 0.87 Å above the next layer, of Al", "atoms_in_the_bare_cut's_repeat": "Al25Ti8", "nominal_thickness_nm_at_r²SCAN's_lattice": 2.88, "series": ["The (101) films of Al3Ti (D022) with both faces ending in Al that, as cut, lies 0.87 Å above the next layer, of Al", "Conductors' bare films of about 3 nm in thickness"], "about": "The ballistic conductance counts the channels that are open along the current, with the atoms at rest. It's the most that this perfect periodic structure could pass, with ideal contacts, and isn't a resistivity: a real line conducts far less once it's longer than a mean free path, and roughness can scatter its surface's states most.", "method": "Plane-wave PAW DFT in VASP, in r²SCAN, PBEsol and RPBE, at 450 eV, with the datasets Al and Ti_pv, about 15 Å of vacuum and no dipole correction. The structure is r²SCAN's, and in PBEsol and RPBE it's scaled evenly to that method's own bulk volume, without being relaxed again. The self-consistent run, which gives the work function, has a Gaussian smearing of 0.06 eV, and k-points that span 60 Å or more. In its fixed potential we took the bands and their slopes at 120 k-points in r²SCAN. Our own script then continued each level linearly across its cell of that mesh, found the chemical potential at 300 K, and averaged the number of open channels over the electrons' energies. The bulk's values are calculated likewise, along the same direction. The nominal thickness is that of a layer that holds the conductor's atoms at the bulk's mean volume for an atom. The excess energy is at 0 K, over as much of the bulk crystal as its atoms make, with the rest as Al metal. That is a lower bound, as the conductor may form a richer compound before it can stand beside that element. 1 fΩ m² is 10⁻¹⁵ Ω m², and one quantum is 77.5 µS.", "structure_found_by": "It's a flat cut through the crystal. It keeps r²SCAN's bulk lattice along its plane, in the shortest repeat. PBEsol relaxed all its atoms, both as cut and from a shaken start with no symmetry. The shaken one ended no lower, to within 10 meV, so r²SCAN then relaxed the other. Longer repeats and other packings weren't searched, so it needn't be the lowest form, and a real film might reconstruct or break up. r²SCAN's relaxation has 0.1 eV of smearing, and k-points that span 40 Å or more. With those it also tried a start with parallel moments and one with mixed signs. No moment of 0.1 μB stayed that lowers the cell by 3 meV, so the final runs start with no spin.", "tests": "Our sums gave free electrons' exact conductance within 1% in one, two and three dimensions, but they can miscount at a node or a small gap, usually upwards, unless the mesh there is very fine. Several metals' bulk conductances are within about 1% of those that a second code, our DFT code, gave by another method, and CoSi's and CuAl2's within 3%. A finer mesh moved most tested bulks' by at most about 1%. In seven films, of Cu, Ru, Mo, NiAl, MoP, CoSi and NbAs, a cutoff of 600 eV, 5 Å more vacuum, denser k-points or a finer mesh for the bands moved r²SCAN's conductance by at most 1.1%, its excess energy by 0.4% and its work function by 0.03 eV (0.7%). ", "lab_check": "The conductance hasn't been checked against measurements. The work functions missed our check, on 24 clean faces of ten elements, in films of 1.5 nm or more, against Derry, Kern and Worth's recommended values (as arXiv:1902.07811 quotes them). On average r²SCAN's were 0.28 eV (5.9%) off, PBEsol's 0.20 eV (4.2%) and RPBE's 0.41 eV (8.7%), mostly too low, where our mark was 5%. Their changes between faces were 38 to 43% off, against a mark of 35%, though about 89% had the right sign.", "results": {"r²SCAN": {"ballistic_conductance_along": {"[010]": {"in_quanta_of_2e2_over_h_per_nm_of_width": 16.5, "per_area_of_the_cross_section_per_fOhm_m2": 0.445, "the_bulk's_per_fOhm_m2": 0.551, "over_the_bulk's": 0.808, "quanta_with_the_chemical_potential_shifted_by_eV": {"-0.2": 19.7, "-0.1": 18.3, "+0.1": 15.0, "+0.2": 13.0}, "conductivity_over_the_bulk's_if_all_states_had_one_lifetime": 0.677}, "[1-1-1]": {"in_quanta_of_2e2_over_h_per_nm_of_width": 15.3, "per_area_of_the_cross_section_per_fOhm_m2": 0.413, "the_bulk's_per_fOhm_m2": 0.516, "over_the_bulk's": 0.801, "quanta_with_the_chemical_potential_shifted_by_eV": {"-0.2": 19.2, "-0.1": 17.3, "+0.1": 14.0, "+0.2": 11.8}, "conductivity_over_the_bulk's_if_all_states_had_one_lifetime": 0.659}}, "density_of_states_at_the_chemical_potential_per_eV_and_atom_of_the_conductor": 0.366, "the_bulk's_density_of_states": 0.395, "work_function_eV": 4.06, "excess_energy_eV_per_atom": 0.111, "excess_energy_per_nominal_surface_J_m2": 1.65}, "PBEsol": {"lengths_scaled_by": 0.999, "ballistic_conductance_along": {"[010]": {"in_quanta_of_2e2_over_h_per_nm_of_width": 16.5, "per_area_of_the_cross_section_per_fOhm_m2": 0.446, "the_bulk's_per_fOhm_m2": 0.55, "over_the_bulk's": 0.811, "quanta_with_the_chemical_potential_shifted_by_eV": {"-0.2": 19.7, "-0.1": 18.2, "+0.1": 15.0, "+0.2": 12.9}, "conductivity_over_the_bulk's_if_all_states_had_one_lifetime": 0.677}, "[1-1-1]": {"in_quanta_of_2e2_over_h_per_nm_of_width": 15.4, "per_area_of_the_cross_section_per_fOhm_m2": 0.415, "the_bulk's_per_fOhm_m2": 0.514, "over_the_bulk's": 0.807, "quanta_with_the_chemical_potential_shifted_by_eV": {"-0.2": 19.3, "-0.1": 17.4, "+0.1": 13.7, "+0.2": 11.3}, "conductivity_over_the_bulk's_if_all_states_had_one_lifetime": 0.662}}, "density_of_states_at_the_chemical_potential_per_eV_and_atom_of_the_conductor": 0.398, "the_bulk's_density_of_states": 0.424, "work_function_eV": 4.04, "excess_energy_eV_per_atom": 0.114, "excess_energy_per_nominal_surface_J_m2": 1.69}, "RPBE": {"lengths_scaled_by": 1.0133, "ballistic_conductance_along": {"[010]": {"in_quanta_of_2e2_over_h_per_nm_of_width": 16.4, "per_area_of_the_cross_section_per_fOhm_m2": 0.435, "the_bulk's_per_fOhm_m2": 0.537, "over_the_bulk's": 0.811, "quanta_with_the_chemical_potential_shifted_by_eV": {"-0.2": 19.8, "-0.1": 18.2, "+0.1": 14.7, "+0.2": 12.5}, "conductivity_over_the_bulk's_if_all_states_had_one_lifetime": 0.674}, "[1-1-1]": {"in_quanta_of_2e2_over_h_per_nm_of_width": 15.3, "per_area_of_the_cross_section_per_fOhm_m2": 0.406, "the_bulk's_per_fOhm_m2": 0.503, "over_the_bulk's": 0.808, "quanta_with_the_chemical_potential_shifted_by_eV": {"-0.2": 19.2, "-0.1": 17.3, "+0.1": 13.5, "+0.2": 11.1}, "conductivity_over_the_bulk's_if_all_states_had_one_lifetime": 0.661}}, "density_of_states_at_the_chemical_potential_per_eV_and_atom_of_the_conductor": 0.415, "the_bulk's_density_of_states": 0.438, "work_function_eV": 3.95, "excess_energy_eV_per_atom": 0.099, "excess_energy_per_nominal_surface_J_m2": 1.42}}, "agreement_on_the_conductance_per_area": {"[010]": {"range_across_methods_as_percent_of_their_mean": 2, "it_is": "below the bulk's in every method"}, "[1-1-1]": {"range_across_methods_as_percent_of_their_mean": 2, "it_is": "below the bulk's in every method"}}, "inside_the_film": {"about": "In r²SCAN. The shares of the conductance along [010] weigh each state by its projections on the atoms' spheres, which favour d orbitals.", "layers": 33, "spacings_of_the_top_layers_in_the_bulk_and_here_A": [[0.872, 0.716], [0.872, 0.84], [0.872, 0.953]], "percent_of_the_conductance_by_layer_from_the_top": [["Al", 1.2], ["Al", 0.5], ["Ti", 11.4], ["Al", 0.6], ["Al", 0.5], ["Al", 0.4], ["Ti", 10.0], ["Al", 0.6], ["Al", 0.6], ["Al", 0.5], ["Ti", 10.4], ["Al", 0.6], ["Al", 0.6], ["Al", 0.6], ["Ti", 10.6], ["Al", 0.6], ["Al", 0.6], ["Al", 0.6], ["Ti", 10.6], ["Al", 0.6], ["Al", 0.6], ["Al", 0.6], ["Ti", 10.4], ["Al", 0.5], ["Al", 0.6], ["Al", 0.6], ["Ti", 10.0], ["Al", 0.4], ["Al", 0.5], ["Al", 0.6], ["Ti", 11.4], ["Al", 0.5], ["Al", 1.2]], "surface_states": {"about": "States with over three quarters of their weight within 5 Å of the outermost atoms. We haven't tested which of them are topological.", "percent_of_the_conductance": 1, "percent_of_the_atoms_that_lie_there": 36}}, "structure_in_r²SCAN": {"repeat_A": [[3.8223, 0.0, 0.0], [1.9112, 4.6853, 0.0]], "currents'_directions": {"[010]": [1.0, 0.0, 0.0], "[1-1-1]": [0.378, 0.926, 0.0]}, "atoms_A": [["Al", 3.822, 7.365, 7.644], ["Al", 3.822, 4.337, 8.36], ["Ti", 1.911, 6.198, 9.2], ["Al", 3.822, 8.165, 10.153], ["Al", 3.822, 5.439, 10.981], ["Al", 1.911, 7.363, 11.861], ["Ti", 1.911, 4.638, 12.727], ["Al", 3.822, 6.59, 13.607], ["Al", 0.0, 3.864, 14.475], ["Al", 1.911, 5.815, 15.347], ["Ti", 3.822, 7.77, 16.215], ["Al", 3.822, 5.042, 17.09], ["Al", 1.911, 6.998, 17.961], ["Al", 1.911, 4.27, 18.834], ["Ti", 3.822, 6.227, 19.705], ["Al", 1.911, 8.186, 20.577], ["Al", 1.911, 5.457, 21.45], ["Al", 3.822, 7.413, 22.323], ["Ti", 3.822, 4.687, 23.195], ["Al", 1.911, 6.644, 24.066], ["Al", 1.911, 3.916, 24.939], ["Al", 3.822, 5.872, 25.81], ["Ti", 1.911, 7.829, 26.685], ["Al", 1.911, 5.099, 27.553], ["Al", 3.822, 7.05, 28.425], ["Al", 3.822, 4.324, 29.293], ["Ti", 1.911, 6.276, 30.173], ["Al", 3.822, 8.236, 31.039], ["Al", 3.822, 5.475, 31.919], ["Al", 1.911, 7.434, 32.747], ["Ti", 1.911, 4.716, 33.7], ["Al", 3.822, 6.577, 34.54], ["Al", 0.0, 3.549, 35.256]]}, "run_times": ["r²SCAN relaxation of a bulk crystal, in VASP, 4 runs (1 to 4 atoms): 12 to 144 s each on 16 vCPUs (AMD EPYC).", "r²SCAN bands of a bulk crystal, in VASP (4 atoms): 1,360 s on 32 vCPUs (Intel Xeon).", "PBEsol relaxation of a bulk crystal, in VASP, 4 runs (1 to 4 atoms): 6 to 29 s each on 16 vCPUs (AMD EPYC, Intel Xeon).", "PBEsol bands of a bulk crystal, in VASP (4 atoms): 480 s on 32 vCPUs (AMD EPYC).", "RPBE relaxation of a bulk crystal, in VASP, 4 runs (1 to 4 atoms): 6 to 50 s each on 16 vCPUs (AMD EPYC).", "RPBE bands of a bulk crystal, in VASP (4 atoms): 1,020 s on 32 vCPUs (AMD EPYC).", "PBEsol relaxation of a film, in VASP, 2 runs (33 atoms): 603 to 1,572 s each on 32 vCPUs (AMD EPYC, Intel Xeon).", "r²SCAN relaxation of a film, in VASP (33 atoms): 1,846 s on 32 vCPUs (AMD EPYC).", "r²SCAN single point of a film, in VASP, 2 runs (33 atoms): 2,053 to 2,828 s each on 32 vCPUs (AMD EPYC, Intel Xeon).", "r²SCAN bands of a film, in VASP (33 atoms): 9,328 s on 32 vCPUs (AMD EPYC).", "r²SCAN single point of a bulk crystal, in VASP, 2 runs (1 to 4 atoms): 20 to 881 s each on 16 vCPUs (AMD EPYC).", "PBEsol bands of a film, in VASP (33 atoms): 2,032 s on 32 vCPUs (AMD EPYC).", "PBEsol single point of a bulk crystal, in VASP, 2 runs (1 to 4 atoms): 5 to 255 s each on 16 vCPUs (AMD EPYC).", "RPBE bands of a film, in VASP (33 atoms): 1,734 s on 32 vCPUs (AMD EPYC).", "RPBE single point of a bulk crystal, in VASP, 2 runs (1 to 4 atoms): 37 to 217 s each on 16 vCPUs (AMD EPYC)."]}